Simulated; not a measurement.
{"material": "amorphous SiO₂/largely crystalline HfO₂ with an oxide layer of Yb", "family": "dipole layers between amorphous silica and largely crystalline hafnia", "design": {"dopant": "Yb", "codopant": null, "share": 50}, "added_cations_1e14_per_cm2": {"Yb": 7.26}, "method": "Learned potentials made this structure. NEP89 quenched the two films, and PET-MAD relaxed them, and then, with every mass set to 25 u, melted the middle of the stack at 5000 K, held it at 3200 K for 4.5 ps, cooled it to 1400 K in 9 ps and then to 100 K, and relaxed it. r²SCAN in VASP at 420 eV (PAW, Γ point, dipole correction) then relaxed it for up to 12 steps, towards 0.12 eV/Å. Atoms tagged 0 stayed where the potentials put them, and those tagged 2 moved as one body. A threshold shift is the vacuum step of a blank, which is the same stack with a layer of HfO₂, less this stack's. The learned potential is poor for open 4f shells, so it melted Lu in place of Yb, and only the DFT relaxation tells the two apart. There Yb is trivalent, with its 4f electrons held in the core, so their levels are left out of the gap. Our DFT code has no PAW file of Eu, Gd or Yb with 4f in the core, so VASP calculated these cells. The undoped ones are our DFT code's.", "check_against_measurements": "This method missed its check: for six elements, differences between mean shifts were 0.32 V off, where 0.25 was allowed and predicting no change gives 0.44. That supports a large change's direction, and not its size. The other quantities are unchecked. No measured shift was compared for Yb.", "limits": "There is no silicon channel, gate metal or fixed charge, and the layer was put at the interface by hand. The potentials have no explicit long-range electrostatics. PET-MAD's energies favour large dipoles more than r²SCAN's do, so it probably exaggerates differences between layers. The slab's free faces can set its gap. The melt's height is fixed by an assumed volume for each oxide, which the added thickness mostly repeats.", "note": "This is one small glass. Its step scatters from glass to glass by 0.6 to 1.2 V, depending on the layer, so only the mean of many is a prediction. A state's shares are of its weight inside VASP's PAW spheres, and another division would give other shares.", "zero_of_the_shifts": "The blank only adds HfO₂ to HfO₂, which should shift nothing, yet its vacuum step lies 0.26 ± 0.05 V from that of the stack with no layer, for an unknown cause. So the zero of these shifts is unsure by about that much, and those from the blank were mostly more negative than the measured ones.", "threshold_shift_of_all_cells_V": {"mean": -0.272, "standard_error": 0.088, "cells": 127, "mean_from_the_stack_with_no_layer": -0.004}, "r2SCAN": {"vacuum_step_hafnia_less_silica_eV": -1.501, "slab_gap_eV": 3.693, "highest_filled_state_shares": {"O": 0.9, "Si": 0.0, "Hf": 0.07, "Yb": 0.03}, "lowest_empty_state_shares": {"O": 0.14, "Si": 0.0, "Hf": 0.86, "Yb": 0.0}, "threshold_shift_V": 0.078, "largest_force_left_eV_per_angstrom": 0.408, "dopants": {"Yb": {"effective_coordination_number": 5.15, "oxygen_bond_angstrom": 2.212, "share_of_its_oxygens_on_Si": 0.58, "share_of_its_oxygens_on_Hf": 0.52}}, "Si_O_Si_bridges": 40, "oxygens_on_one_Si": 16, "O_O_bonds": 0}, "structure_from_the_learned_potentials": {"cell_angstrom": [10.5, 10.5, 29.0], "elements": "O O Si O O O O O O Si Si O Si Si Si O O O Si O O O Si O O O Si Si O O Si O O O Si O Si O O Si O O O O O Si O Si O Si Si O O Si Si Si O O O O O Si O O O O Si Si O O O O Hf Hf O Hf O O Hf O Hf O O Hf Hf O Hf O Hf O O O O O O Hf O O O O O Hf O Hf O O Hf Hf O O Hf O O O O O O O O O Hf O O O O Hf O O Hf Hf Hf O O Hf O Hf Hf O O O O O Hf O O O O Yb O O O Yb Yb O Yb O O O Yb O O Yb Yb Yb", "tags": "10000100011111010100010000011110100100011101110110011100100100010010101011121212111122212122221111112211112121212221212212112212111122222222112211111111111111111111", "positions_angstrom": [[5.284, 4.608, 10.199], [2.27, 1.735, 8.466], [4.449, 5.534, 6.269], [8.019, 7.15, 5.276], [8.524, 3.012, 6.501], [6.07, 2.512, 12.119], [5.318, 6.712, 5.528], [0.569, 9.319, 8.716], [6.514, 10.289, 7.766], [2.968, 0.784, 9.623], [6.331, 9.347, 17.067], [5.969, 8.893, 9.958], [7.54, 1.83, 11.97], [0.591, 0.656, 11.48], [6.81, 8.898, 8.584], [8.148, 2.777, 15.805], [5.598, 1.404, 5.903], [8.365, 9.038, 9.247], [6.651, 0.181, 6.168], [6.735, 7.722, 7.474], [9.37, 0.597, 7.92], [3.665, 1.631, 13.006], [8.494, 4.187, 7.613], [1.124, 5.967, 8.392], [9.398, 8.479, 6.967], [2.342, 7.92, 7.245], [1.857, 1.486, 6.878], [9.789, 3.175, 10.203], [4.196, 1.563, 10.372], [2.107, 7.99, 13.041], [9.186, 1.996, 14.802], [7.057, 4.287, 8.314], [3.361, 6.269, 11.224], [2.818, 5.676, 6.175], [5.484, 4.293, 8.658], [1.626, 5.464, 13.136], [4.62, 2.615, 6.401], [8.17, 0.663, 5.732], [8.886, 5.684, 7.197], [6.297, 9.422, 11.518], [10.12, 9.901, 11.465], [5.553, 5.801, 12.599], [1.88, 10.378, 6.647], [4.987, 9.471, 12.434], [0.225, 4.462, 10.629], [0.26, 5.917, 9.809], [4.791, 5.529, 7.864], [2.057, 6.654, 12.12], [7.167, 0.34, 11.404], [1.972, 9.331, 7.88], [1.638, 6.504, 6.925], [8.399, 1.77, 13.346], [8.383, 4.916, 18.197], [4.568, 5.22, 11.531], [9.27, 1.555, 6.597], [6.573, 7.714, 5.854], [9.301, 6.551, 9.755], [0.367, 1.914, 6.32], [4.869, 4.063, 5.669], [3.761, 3.801, 11.949], [4.868, 2.918, 8.003], [9.285, 6.987, 6.315], [3.149, 9.836, 8.872], [0.086, 2.884, 14.669], [9.59, 3.572, 8.641], [6.321, 9.27, 5.382], [4.497, 2.305, 11.829], [9.541, 9.507, 8.223], [2.083, 0.233, 10.882], [3.066, 2.214, 6.081], [0.893, 6.943, 10.973], [0.346, 6.641, 5.923], [4.851, 7.074, 19.525], [1.445, 1.739, 19.218], [7.843, 9.936, 17.498], [3.165, 0.706, 22.187], [3.497, 8.61, 19.593], [8.414, 9.798, 21.708], [4.769, 10.374, 19.357], [6.663, 7.393, 23.721], [8.596, 6.849, 19.14], [1.227, 1.92, 17.184], [9.99, 5.716, 20.109], [4.725, 3.728, 19.222], [10.164, 5.954, 22.198], [3.16, 4.579, 23.672], [8.418, 3.289, 23.294], [3.424, 6.723, 15.583], [4.916, 8.54, 23.292], [6.776, 6.608, 20.072], [1.416, 7.07, 21.906], [4.913, 1.824, 21.901], [4.915, 7.072, 21.903], [3.162, 9.83, 23.655], [6.67, 0.118, 20.09], [8.548, 10.409, 19.442], [2.593, 10.369, 15.081], [5.375, 0.142, 17.234], [10.32, 0.709, 20.097], [9.593, 8.626, 19.466], [10.163, 7.392, 23.721], [3.164, 5.953, 22.198], [2.96, 0.573, 20.085], [1.498, 5.078, 19.462], [0.054, 5.394, 15.886], [0.439, 8.611, 15.783], [6.664, 5.956, 22.195], [1.154, 3.788, 16.334], [10.168, 2.139, 23.714], [2.76, 3.241, 19.651], [8.414, 8.543, 23.293], [6.616, 3.639, 19.824], [8.419, 4.548, 21.715], [1.418, 1.823, 21.896], [1.41, 9.795, 21.708], [4.866, 5.701, 18.15], [6.667, 9.835, 23.664], [1.373, 10.108, 18.146], [4.92, 9.796, 21.709], [10.169, 4.582, 23.672], [1.413, 8.807, 19.622], [3.164, 2.136, 23.721], [3.318, 5.83, 20.158], [2.759, 3.853, 15.176], [4.91, 4.546, 21.715], [4.914, 3.289, 23.296], [6.516, 8.774, 15.585], [6.665, 4.582, 23.666], [1.056, 0.003, 16.164], [4.357, 5.14, 16.254], [8.589, 3.647, 19.669], [1.3, 7.055, 18.887], [8.413, 7.072, 21.904], [10.166, 0.704, 22.188], [6.664, 2.142, 23.717], [1.415, 8.539, 23.292], [6.664, 0.707, 22.189], [3.167, 7.39, 23.724], [10.164, 9.833, 23.663], [8.416, 1.823, 21.901], [5.773, 8.484, 18.331], [5.144, 3.442, 17.217], [1.417, 3.288, 23.294], [1.415, 4.544, 21.713], [8.342, 1.853, 18.722], [1.048, 1.176, 12.917], [4.994, 1.779, 19.019], [9.23, 8.074, 11.224], [6.145, 5.604, 15.486], [0.184, 1.873, 10.472], [8.376, 2.82, 10.945], [8.812, 8.691, 15.713], [3.001, 10.068, 13.084], [9.643, 0.505, 15.373], [6.327, 7.194, 13.988], [8.47, 7.248, 17.212], [8.396, 7.008, 14.459], [7.338, 8.324, 12.15], [8.319, 5.398, 16.041], [2.278, 4.793, 17.611], [0.196, 3.391, 19.26], [6.64, 1.97, 17.37], [1.967, 3.176, 13.322], [1.471, 6.881, 15.005]]}, "structure_after_r2SCAN": {"cell_angstrom": [10.5, 10.5, 29.0], "elements": "O O Si O O O O O O Si Si O Si Si Si O O O Si O O O Si O O O Si Si O O Si O O O Si O Si O O Si O O O O O Si O Si O Si Si O O Si Si Si O O O O O Si O O O O Si Si O O O O Hf Hf O Hf O O Hf O Hf O O Hf Hf O Hf O Hf O O O O O O Hf O O O O O Hf O Hf O O Hf Hf O O Hf O O O O O O O O O Hf O O O O Hf O O Hf Hf Hf O O Hf O Hf Hf O O O O O Hf O O O O Yb O O O Yb Yb O Yb O O O Yb O O Yb Yb Yb", "tags": "10000100011111010100010000011110100100011101110110011100100100010010101011121212111122212122221111112211112121212221212212112212111122222222112211111111111111111111", "positions_angstrom": [[5.371, 4.595, 10.191], [2.27, 1.735, 8.466], [4.449, 5.534, 6.269], [8.019, 7.15, 5.276], [8.524, 3.012, 6.501], [6.034, 2.536, 12.109], [5.318, 6.712, 5.528], [0.569, 9.319, 8.716], [6.514, 10.289, 7.766], [2.932, 0.773, 9.627], [6.577, 9.585, 16.659], [5.884, 8.935, 9.886], [7.514, 1.914, 11.84], [0.524, 0.563, 11.621], [6.81, 8.898, 8.584], [8.251, 3.012, 15.516], [5.598, 1.404, 5.903], [8.353, 9.03, 9.232], [6.651, 0.181, 6.168], [6.735, 7.722, 7.474], [9.37, 0.597, 7.92], [3.584, 1.728, 12.935], [8.494, 4.187, 7.613], [1.124, 5.967, 8.392], [9.398, 8.479, 6.967], [2.342, 7.92, 7.245], [1.857, 1.486, 6.878], [9.773, 3.2, 10.218], [4.179, 1.542, 10.351], [2.246, 8.062, 12.844], [9.264, 2.137, 14.578], [7.057, 4.287, 8.314], [3.386, 6.306, 10.99], [2.818, 5.676, 6.175], [5.484, 4.293, 8.658], [1.741, 5.569, 12.99], [4.62, 2.615, 6.401], [8.17, 0.663, 5.732], [8.886, 5.684, 7.197], [6.293, 9.553, 11.367], [10.076, 9.782, 11.608], [5.497, 5.845, 12.496], [1.88, 10.378, 6.647], [5.0, 9.679, 12.284], [0.264, 4.461, 10.61], [0.231, 5.935, 9.795], [4.791, 5.529, 7.864], [2.136, 6.732, 11.938], [7.181, 0.444, 11.216], [1.972, 9.331, 7.88], [1.638, 6.504, 6.925], [8.461, 1.841, 13.156], [8.7, 5.113, 17.659], [4.546, 5.252, 11.411], [9.27, 1.555, 6.597], [6.573, 7.714, 5.854], [9.242, 6.507, 9.886], [0.367, 1.914, 6.32], [4.869, 4.063, 5.669], [3.73, 3.841, 11.792], [4.868, 2.918, 8.003], [9.285, 6.987, 6.315], [3.149, 9.836, 8.872], [0.129, 3.075, 14.427], [9.59, 3.572, 8.641], [6.321, 9.27, 5.382], [4.475, 2.341, 11.772], [9.541, 9.507, 8.223], [1.995, 0.276, 10.87], [3.066, 2.214, 6.081], [0.914, 6.989, 10.882], [0.346, 6.641, 5.923], [5.119, 7.252, 19.007], [1.718, 1.848, 18.622], [8.107, 10.045, 17.09], [3.445, 0.83, 21.643], [3.732, 8.761, 19.113], [8.694, 9.921, 21.165], [5.024, 10.563, 18.886], [6.943, 7.516, 23.178], [8.872, 7.006, 18.572], [1.652, 1.993, 16.623], [10.263, 5.808, 19.581], [4.905, 3.938, 18.797], [10.444, 6.077, 21.655], [3.44, 4.703, 23.128], [8.698, 3.412, 22.751], [3.951, 6.915, 14.954], [5.196, 8.664, 22.749], [7.056, 6.735, 19.526], [1.696, 7.193, 21.362], [5.193, 1.948, 21.358], [5.195, 7.195, 21.36], [3.442, 9.954, 23.111], [6.96, 0.344, 19.558], [8.84, 10.571, 18.935], [2.934, 10.22, 14.966], [5.669, 0.412, 16.849], [10.618, 0.917, 19.586], [9.858, 8.768, 18.994], [10.443, 7.515, 23.177], [3.444, 6.076, 21.655], [3.162, 0.7, 19.538], [1.767, 5.311, 18.915], [0.262, 5.576, 15.528], [0.59, 8.746, 15.336], [6.944, 6.08, 21.652], [1.248, 3.953, 16.124], [10.448, 2.263, 23.171], [2.939, 3.424, 19.058], [8.694, 8.667, 22.75], [6.941, 3.745, 19.052], [8.699, 4.672, 21.172], [1.698, 1.947, 21.353], [1.69, 9.919, 21.164], [5.091, 5.884, 17.662], [6.947, 9.959, 23.121], [1.492, 10.254, 17.666], [5.2, 9.92, 21.165], [10.449, 4.705, 23.129], [1.677, 8.989, 19.134], [3.444, 2.26, 23.178], [3.6, 5.945, 19.638], [2.859, 4.001, 14.874], [5.19, 4.669, 21.172], [5.194, 3.412, 22.753], [6.687, 8.968, 15.199], [6.945, 4.706, 23.123], [1.253, 0.134, 15.687], [4.528, 5.221, 15.81], [8.91, 3.836, 19.094], [1.542, 7.252, 18.363], [8.693, 7.196, 21.36], [10.446, 0.828, 21.645], [6.944, 2.266, 23.174], [1.695, 8.663, 22.749], [6.944, 0.83, 21.646], [3.447, 7.513, 23.181], [10.444, 9.957, 23.12], [8.696, 1.947, 21.358], [5.976, 8.726, 17.908], [5.214, 3.569, 16.801], [1.697, 3.412, 22.751], [1.695, 4.668, 21.17], [8.742, 2.018, 18.241], [1.085, 0.957, 13.088], [5.166, 1.985, 18.684], [9.191, 7.863, 11.588], [6.408, 5.667, 15.156], [0.077, 1.89, 10.746], [8.283, 2.962, 10.837], [8.982, 8.872, 15.177], [3.079, 10.105, 12.953], [9.713, 0.664, 15.155], [6.196, 7.31, 13.797], [8.652, 7.415, 16.674], [8.612, 7.19, 13.824], [7.221, 8.42, 12.051], [8.548, 5.544, 15.513], [2.543, 5.189, 17.05], [0.537, 3.675, 18.267], [6.842, 2.285, 17.121], [1.971, 3.287, 13.139], [1.815, 7.026, 14.835]]}, "run_times": ["melt and quench of 2 cells with the learned potential PET-MAD, 64 runs (164 atoms): 2,050 to 5,884 s each on 4 vCPUs (AMD EPYC, Intel Xeon).", "r²SCAN relaxation in VASP, 128 runs (164 atoms): 921 to 14,231 s each on 16 vCPUs (AMD EPYC, Intel Xeon).", "HSE06 single point in VASP, 4 runs (164 atoms): 1,206 to 1,840 s each on 16 vCPUs (AMD EPYC)."]}